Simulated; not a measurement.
{"formula": "MgZr5N6", "space_group": "C2/m", "property": "plasma frequency and Fermi velocity", "method": {"name": "r²SCAN", "program": "The DFT code and BoltzTraP2 26.3.1", "known_error": "In our tests on 28 metals, its plasma frequencies missed the measured ones by 13% in the median and were mostly too high, most of all in the magnets Fe and FeSn, at 1.7 and 2.6 times the measured."}, "notes": ["BoltzTraP2 interpolated the bands from 1233 irreducible k-points. The sums over the Fermi surface are at 300 K, without spin–orbit coupling. The plasma frequency is Drude's, unscreened. All electrons are taken to have one mean free path λ, which isn't calculated. Correlations that make electrons heavier are left out."], "structure": {"cell": {"a": 5.576, "b": 9.67, "c": 5.575, "beta": 109.55}, "sites": [["Mg", "2a", 0, 0, 0], ["Zr", "2d", 0, 0.5, 0.5], ["Zr", "4g", 0, 0.3342, 0], ["Zr", "4h", 0, 0.1628, 0.5], ["N", "4i", 0.2463, 0, 0.7557], ["N", "8j", 0.2479, 0.1648, 0.2499]], "relaxed_in": "r²SCAN", "starting_structure": "a calculated one from the Alexandria database"}, "values": {"plasma_frequency_eV": 5.56, "rms_fermi_velocity_1e5_m_per_s": 7.31, "resistivity_times_mean_free_path_1e-16_ohm_m2": 12.3, "lowest_plasma_frequency_eV": 4.56, "highest_plasma_frequency_eV": 6.39, "resistivity_times_mean_free_path_along_best_axis_1e-16_ohm_m2": 9.68, "resistivity_times_mean_free_path_along_worst_axis_1e-16_ohm_m2": 17.3}, "ground_state": {"method": "r²SCAN", "program": "dft", "energy_above_hull_meV_per_atom": 17, "magnetic_order": "none"}, "notes_on_the_results": {"notes": ["The plasma frequency is 6.39 eV at 28° from the normal to the ab plane, 5.59 along b and 4.56 at 28° from a, with a root mean square of 5.56.", "The resistivity times λ is 9.68 × 10⁻¹⁶ Ω m² at 25° from the normal to the ab plane, 12.2 along b and 17.3 at 25° from a, with a harmonic mean of 12.3."]}, "run_times": {"this_property": ["r²SCAN single point with band energies, 5 runs (12 atoms, 288 k-points): from 9 s (bands at 159 k-points) to 25 s (bands at 1,233 k-points) on 16 vCPUs (AMD EPYC), summing to 70 s.", "BoltzTraP2, band interpolation and Boltzmann transport, 3 runs (12 atoms): from 8 s (4 bands, 159 irreducible k-points) to 14 s (5 bands, 1,233 irreducible k-points) on 4 vCPUs (Intel Xeon), summing to 33 s.", "Together these used 21 vCPU-minutes."]}}